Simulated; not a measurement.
{"formula": "CsAcSe2", "space_group": "R-3m", "property": "effective masses", "method": {"name": "r²SCAN+rVV10 without spin–orbit coupling or phonons, as the bare bands' conductivity masses, averaged over each edge's carriers at 300 K", "program": "The DFT code and BoltzTraP2 26.3.1", "known_error": "In our tests against HSE06 with spin–orbit coupling, r²SCAN's mean masses were 8% off for the electrons of 12 semiconductors and 13% off for the holes of nine, which were mostly too light."}, "notes": ["A carrier's mass is the harmonic mean over directions.", "The distance to the next band is the least at one k-point, among the states within 0.1 eV of the edge.", "Spin–orbit coupling on its heavy atoms can change the masses markedly.", "Spin–orbit coupling splits a degenerate valence top, and can make the holes' density-of-states mass lighter.", "Coordinates of k are in the reciprocal axes of the conventional cell.", "The remaining notes are on the crystal's structure and ground state.", "The gap in r²SCAN+rVV10 is typically 20 to 30% too narrow, by our tests.", "With spin–orbit coupling a gap in r²SCAN+rVV10 is usually too narrow, so it needn't be nearer the real one than the gap without."], "values": {"electron_mass_mₑ": 0.52, "electron_masses_by_direction_mₑ": {"in the ab plane": 0.5, "along c": 0.58}, "electron_density_of_states_mass_mₑ": 1.3, "effective_density_of_conduction_states_at_300_K_per_cm3": 3.5e+19, "conduction_bottom_at": "zone-boundary point k = (0, 0.5, 1)", "distance_to_the_next_conduction_band_eV": 2.17, "hole_mass_mₑ": 1.5, "hole_masses_by_direction_mₑ": {"in the ab plane": 1.3, "along c": 2.5}, "hole_density_of_states_mass_mₑ": 3.7, "effective_density_of_valence_states_at_300_K_per_cm3": 1.8e+20, "valence_top_at": "Γ", "distance_to_the_next_valence_band_eV": 0.0}, "structure": {"cell": {"a": 4.597, "c": 25.046}, "sites": [["Cs", "3a", 0, 0, 0], ["Ac", "3b", 0, 0, 0.5], ["Se", "6c", 0, 0, 0.233]], "relaxed_in": "r²SCAN+rVV10", "starting_structure": "a calculated one from the Alexandria database"}, "ground_state": {"method": "r²SCAN+rVV10", "program": "dft", "energy_above_hull_meV_per_atom": 0, "magnetic_order": "none"}, "notes_on_the_results": {"notes": ["Two bands meet at the valence top, to within 5 meV."]}, "run_times": {"this_property": ["r²SCAN+rVV10 single point with band energies, 3 runs (4 atoms, 64 k-points): from 8 s (bands at 48 k-points) to 21 s (bands at 258 k-points) on 4 vCPUs, summing to 43 s.", "r²SCAN+rVV10 single point with band energies, 3 runs (4 atoms, 64 k-points): from 10 s to 13 s (both of those: bands at 320 k-points) on 16 vCPUs (Intel Xeon), summing to 35 s.", "BoltzTraP2, band interpolation and Boltzmann transport (4 atoms, 4 bands, 707 irreducible k-points): 24 s on 4 vCPUs (AMD EPYC).", "Together these used 14 vCPU-minutes."]}}